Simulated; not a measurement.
{"material": "amorphous SiO₂/largely crystalline HfO₂ with an oxide layer of 75% Cs and 25% Ga", "family": "dipole layers between amorphous silica and largely crystalline hafnia", "design": {"dopant": "Ga", "codopant": "Cs", "share": 75}, "added_cations_1e14_per_cm2": {"Cs": 5.44, "Ga": 1.81}, "method": "Learned potentials made this structure. NEP89 quenched the two films, and PET-MAD relaxed them, and then, with every mass set to 25 u, melted the middle of the stack at 5000 K, held it at 3200 K for 4.5 ps, cooled it to 1400 K in 9 ps and then to 100 K, and relaxed it. r²SCAN at 500 eV (PAW, Γ point, dipole correction) then relaxed it for up to 12 steps, towards 0.12 eV/Å. Atoms tagged 0 stayed where the potentials put them, and those tagged 2 moved as one body. The undoped stacks' and crystalline oxides' values were calculated beforehand in the DFT code, with the same PAW files. A threshold shift is the vacuum step of a blank, which is the same stack with a layer of HfO₂, less this stack's.", "check_against_measurements": "This method missed its check: for six elements, differences between mean shifts were 0.32 V off, where 0.25 was allowed and predicting no change gives 0.44. That supports a large change's direction, and not its size. The other quantities are unchecked. No measured shift was compared for Cs. No measured shift was compared for Ga.", "limits": "There is no silicon channel, gate metal or fixed charge, and the layer was put at the interface by hand. The potentials have no explicit long-range electrostatics. PET-MAD's energies favour large dipoles more than r²SCAN's do, so it probably exaggerates differences between layers. The slab's free faces can set its gap. The melt's height is fixed by an assumed volume for each oxide, which the added thickness mostly repeats.", "note": "This is one small glass. Its step scatters from glass to glass by 0.6 to 1.2 V, depending on the layer, so only the mean of many is a prediction. A state's shares are as the DFT code divides it among the atoms, and another division would give other shares.", "zero_of_the_shifts": "The blank only adds HfO₂ to HfO₂, which should shift nothing, yet its vacuum step lies 0.26 ± 0.05 V from that of the stack with no layer, for an unknown cause. So the zero of these shifts is unsure by about that much, and those from the blank were mostly more negative than the measured ones.", "threshold_shift_of_all_cells_V": {"mean": -1.679, "standard_error": 0.126, "cells": 123, "mean_from_the_stack_with_no_layer": -1.419}, "r2SCAN": {"vacuum_step_hafnia_less_silica_eV": -0.95, "slab_gap_eV": 4.058, "highest_filled_state_shares": {"Si": 0.06, "O": 0.93, "Hf": 0.0, "Cs": 0.01, "Ga": 0.0}, "lowest_empty_state_shares": {"Si": 0.01, "O": 0.51, "Hf": 0.23, "Cs": 0.15, "Ga": 0.1}, "threshold_shift_V": -0.455, "largest_force_left_eV_per_angstrom": 0.074, "dopants": {"Cs": {"effective_coordination_number": 6.27, "oxygen_bond_angstrom": 3.166, "share_of_its_oxygens_on_Si": 0.61, "share_of_its_oxygens_on_Hf": 0.42}, "Ga": {"effective_coordination_number": 4.4, "oxygen_bond_angstrom": 1.909, "share_of_its_oxygens_on_Si": 0.0, "share_of_its_oxygens_on_Hf": 1.0}}, "Si_O_Si_bridges": 47, "oxygens_on_one_Si": 3, "O_O_bonds": 0}, "structure_from_the_learned_potentials": {"cell_angstrom": [10.5, 10.5, 30.0], "elements": "Si O Si O O Si Si O Si O O O O Si O Si O O O O Si O Si O O Si Si Si O O O O Si O O Si O O O Si O O O Si O Si O O O O O O O Si Si O O O O O O O Si Si Si O Si O O Si O O O Hf O O O Hf Hf O Hf O O O O O O O O O O Hf O O O Hf O O O Hf O O O O O Hf O O O Hf O Hf O Hf Hf O Hf O O O O O Hf Hf O Hf Hf O O O Hf O Hf Hf O O Hf O O O Hf O Hf Hf O Cs Cs Cs O Cs O O Cs O Ga Cs Ga O", "tags": "00001100011011111111101000011110101011010100110101001100111000000000110012211121221212212221111111212211222122122122121112221111221221122122211111111111111111", "positions_angstrom": [[4.75, 7.036, 8.732], [2.42, 5.132, 5.986], [0.911, 1.338, 6.251], [9.968, 1.146, 5.482], [6.156, 1.032, 12.008], [7.052, 5.41, 9.36], [4.015, 5.354, 6.364], [6.361, 6.863, 8.942], [9.177, 10.267, 5.915], [10.235, 7.398, 9.986], [6.917, 3.359, 12.304], [8.077, 5.046, 8.085], [5.12, 5.198, 11.954], [4.698, 1.246, 11.341], [5.77, 4.408, 9.579], [0.044, 6.887, 11.608], [3.079, 4.689, 10.298], [10.107, 5.314, 12.067], [4.687, 0.7, 9.756], [1.943, 8.793, 9.771], [1.807, 4.889, 9.33], [4.184, 5.686, 7.973], [2.73, 7.934, 10.938], [8.884, 2.545, 8.197], [4.571, 6.675, 5.576], [6.017, 2.934, 6.339], [1.333, 4.062, 6.58], [7.494, 2.068, 11.377], [1.731, 6.767, 11.519], [8.677, 3.206, 10.704], [2.964, 8.88, 12.219], [9.097, 10.41, 7.555], [2.333, 10.251, 12.863], [2.568, 8.235, 5.595], [3.482, 0.804, 12.347], [8.727, 3.839, 7.224], [9.964, 7.909, 12.629], [7.12, 1.438, 9.794], [7.56, 3.459, 6.134], [10.014, 3.96, 11.146], [10.188, 4.301, 6.587], [7.102, 5.74, 13.655], [1.618, 2.688, 5.745], [0.97, 7.788, 8.948], [1.796, 6.398, 8.785], [10.261, 1.175, 11.534], [4.386, 8.223, 7.672], [8.724, 1.112, 12.13], [6.209, 0.022, 7.591], [10.018, 0.734, 9.974], [0.701, 8.116, 7.413], [10.209, 9.089, 5.395], [0.362, 4.486, 9.894], [4.598, 4.305, 10.702], [6.171, 10.5, 5.961], [0.667, 1.459, 7.851], [7.549, 5.64, 10.903], [4.365, 2.812, 11.209], [4.1, 7.39, 10.202], [5.818, 1.536, 5.5], [7.659, 10.104, 5.385], [1.819, 3.884, 8.101], [4.148, 8.184, 6.049], [5.887, 1.155, 8.701], [1.2, 8.951, 6.109], [4.926, 4.071, 5.947], [9.696, 1.158, 8.441], [5.078, 9.391, 5.46], [0.86, 0.202, 12.247], [6.776, 5.013, 12.317], [1.77, 10.483, 6.121], [5.759, 2.565, 7.91], [6.712, 7.733, 20.872], [4.343, 2.513, 24.191], [0.343, 9.517, 22.602], [6.664, 4.112, 20.89], [4.469, 0.914, 20.706], [0.319, 9.749, 20.381], [7.009, 7.763, 23.088], [3.814, 9.488, 19.156], [4.346, 6.012, 24.189], [3.2, 0.764, 24.612], [9.886, 3.4, 18.519], [5.642, 7.762, 24.56], [1.472, 6.011, 18.942], [0.345, 6.015, 22.602], [5.593, 9.516, 22.604], [4.222, 2.723, 18.944], [0.39, 4.263, 24.557], [8.119, 2.513, 22.799], [8.121, 6.014, 22.797], [2.826, 4.331, 18.994], [8.041, 7.811, 16.954], [3.992, 6.046, 18.657], [4.106, 4.42, 20.76], [5.331, 6.005, 20.425], [9.115, 9.182, 19.473], [1.611, 0.806, 20.981], [8.449, 4.264, 24.61], [0.224, 5.917, 20.486], [5.59, 2.514, 22.604], [3.201, 7.764, 24.611], [9.589, 0.992, 20.36], [1.212, 7.854, 20.726], [0.34, 2.512, 22.599], [9.595, 2.512, 24.187], [3.199, 4.264, 24.615], [4.142, 7.634, 20.668], [5.641, 4.262, 24.56], [9.597, 9.512, 24.19], [0.47, 1.142, 16.503], [9.594, 6.012, 24.187], [0.393, 0.764, 24.559], [8.059, 4.252, 19.377], [1.758, 4.264, 23.086], [2.871, 9.514, 22.8], [7.865, 0.541, 19.394], [5.593, 6.013, 22.603], [1.653, 2.421, 19.06], [6.904, 0.521, 21.017], [1.511, 4.296, 20.861], [8.451, 0.765, 24.614], [4.345, 9.514, 24.189], [7.008, 0.764, 23.089], [6.57, 9.534, 18.852], [5.321, 9.423, 20.517], [7.811, 7.713, 18.806], [3.303, 0.765, 17.182], [2.868, 2.514, 22.801], [2.872, 6.012, 22.8], [3.074, 0.903, 19.239], [5.641, 0.765, 24.561], [1.758, 0.763, 23.085], [2.758, 7.694, 18.966], [2.35, 8.231, 17.06], [8.12, 9.514, 22.806], [1.76, 7.763, 23.086], [2.053, 3.978, 17.062], [8.451, 7.761, 24.614], [0.392, 7.765, 24.558], [7.007, 4.263, 23.086], [9.415, 4.207, 20.887], [1.9, 10.171, 16.532], [0.212, 2.645, 20.476], [6.723, 5.802, 18.875], [5.52, 6.938, 15.706], [2.432, 4.001, 13.474], [5.492, 2.37, 16.265], [2.193, 10.146, 14.468], [9.007, 9.649, 14.594], [1.342, 10.015, 18.713], [0.366, 2.69, 11.813], [7.63, 8.879, 10.834], [7.389, 2.389, 18.769], [5.077, 2.776, 20.717], [10.396, 6.2, 16.213], [0.751, 2.706, 17.383], [9.188, 6.224, 19.283]]}, "structure_after_r2SCAN": {"cell_angstrom": [10.5, 10.5, 30.0], "elements": "Si O Si O O Si Si O Si O O O O Si O Si O O O O Si O Si O O Si Si Si O O O O Si O O Si O O O Si O O O Si O Si O O O O O O O Si Si O O O O O O O Si Si Si O Si O O Si O O O Hf O O O Hf Hf O Hf O O O O O O O O O O Hf O O O Hf O O O Hf O O O O O Hf O O O Hf O Hf O Hf Hf O Hf O O O O O Hf Hf O Hf Hf O O O Hf O Hf Hf O O Hf O O O Hf O Hf Hf O Cs Cs Cs O Cs O O Cs O Ga Cs Ga O", "tags": "00001100011011111111101000011110101011010100110101001100111000000000110012211121221212212221111111212211222122122122121112221111221221122122211111111111111111", "positions_angstrom": [[4.75, 7.036, 8.732], [2.42, 5.132, 5.986], [0.911, 1.338, 6.251], [9.968, 1.146, 5.482], [6.164, 1.023, 11.973], [7.061, 5.423, 9.345], [4.015, 5.354, 6.364], [6.361, 6.863, 8.942], [9.177, 10.267, 5.915], [10.243, 7.412, 9.996], [6.915, 3.34, 12.27], [8.077, 5.046, 8.085], [5.136, 5.192, 11.909], [4.73, 1.254, 11.267], [5.78, 4.43, 9.535], [0.066, 6.917, 11.618], [3.074, 4.692, 10.291], [10.102, 5.35, 12.054], [4.694, 0.663, 9.716], [1.964, 8.79, 9.739], [1.802, 4.892, 9.326], [4.184, 5.686, 7.973], [2.745, 7.928, 10.902], [8.884, 2.545, 8.197], [4.571, 6.675, 5.576], [6.017, 2.934, 6.339], [1.333, 4.062, 6.58], [7.502, 2.066, 11.346], [1.746, 6.786, 11.515], [8.687, 3.225, 10.698], [3.029, 8.912, 12.132], [9.097, 10.41, 7.555], [2.353, 10.291, 12.681], [2.568, 8.235, 5.595], [3.47, 0.862, 12.201], [8.727, 3.839, 7.224], [10.032, 7.956, 12.65], [7.125, 1.448, 9.779], [7.56, 3.459, 6.134], [10.021, 3.99, 11.147], [10.188, 4.301, 6.587], [7.1, 5.637, 13.647], [1.618, 2.688, 5.745], [0.97, 7.788, 8.948], [1.792, 6.398, 8.777], [10.262, 1.21, 11.478], [4.386, 8.223, 7.672], [8.735, 1.138, 12.102], [6.209, 0.022, 7.591], [9.99, 0.725, 9.954], [0.701, 8.116, 7.413], [10.209, 9.089, 5.395], [0.353, 4.506, 9.883], [4.606, 4.324, 10.648], [6.171, 10.5, 5.961], [0.667, 1.459, 7.851], [7.558, 5.637, 10.89], [4.438, 2.814, 11.095], [4.111, 7.363, 10.197], [5.818, 1.536, 5.5], [7.659, 10.104, 5.385], [1.819, 3.884, 8.101], [4.148, 8.184, 6.049], [5.887, 1.155, 8.701], [1.2, 8.951, 6.109], [4.926, 4.071, 5.947], [9.696, 1.158, 8.441], [5.078, 9.391, 5.46], [0.876, 0.199, 12.088], [6.777, 4.99, 12.27], [1.77, 10.483, 6.121], [5.759, 2.565, 7.91], [7.549, 8.399, 20.307], [5.178, 3.176, 23.622], [1.178, 10.179, 22.033], [7.488, 4.762, 20.326], [5.307, 1.595, 20.135], [1.09, 10.423, 19.861], [7.844, 8.426, 22.519], [4.568, 10.158, 18.674], [5.181, 6.674, 23.621], [4.035, 1.426, 24.044], [10.734, 4.141, 18.0], [6.477, 8.424, 23.991], [2.294, 6.646, 18.406], [1.18, 6.678, 22.033], [6.429, 10.178, 22.035], [5.041, 3.386, 18.373], [1.225, 4.925, 23.988], [8.954, 3.176, 22.23], [8.957, 6.676, 22.228], [3.636, 4.984, 18.453], [8.747, 8.347, 16.428], [4.818, 6.687, 18.145], [4.926, 5.067, 20.219], [6.152, 6.648, 19.875], [9.935, 9.866, 18.853], [2.429, 1.457, 20.416], [9.285, 4.926, 24.041], [1.037, 6.561, 19.929], [6.426, 3.177, 22.035], [4.036, 8.427, 24.043], [10.391, 1.658, 19.815], [2.026, 8.514, 20.17], [1.175, 3.175, 22.03], [10.43, 3.175, 23.618], [4.034, 4.926, 24.046], [4.99, 8.293, 20.144], [6.476, 4.925, 23.991], [10.433, 10.175, 23.622], [1.245, 1.892, 15.958], [10.429, 6.675, 23.618], [1.228, 1.427, 23.99], [8.885, 4.924, 18.815], [2.593, 4.926, 22.517], [3.706, 10.177, 22.231], [8.685, 1.205, 18.818], [6.429, 6.675, 22.034], [2.467, 3.082, 18.512], [7.735, 1.189, 20.445], [2.333, 4.94, 20.305], [9.287, 1.428, 24.046], [5.18, 10.176, 23.62], [7.843, 1.426, 22.52], [7.37, 10.203, 18.287], [6.142, 10.103, 19.955], [8.609, 8.36, 18.283], [4.059, 1.38, 16.599], [3.704, 3.177, 22.232], [3.707, 6.675, 22.231], [3.905, 1.587, 18.675], [6.476, 1.428, 23.992], [2.593, 1.425, 22.516], [3.577, 8.315, 18.514], [3.173, 8.856, 16.649], [8.955, 10.176, 22.237], [2.595, 8.426, 22.517], [2.888, 4.644, 16.512], [9.286, 8.423, 24.045], [1.227, 8.427, 23.989], [7.842, 4.926, 22.517], [10.223, 4.87, 20.346], [2.565, 10.773, 16.19], [1.019, 3.307, 19.93], [7.533, 6.451, 18.336], [6.048, 7.625, 15.365], [2.644, 3.756, 13.517], [6.304, 3.293, 15.624], [2.223, 10.239, 14.26], [9.504, 10.251, 14.608], [2.074, 10.737, 18.188], [0.371, 2.709, 11.794], [7.628, 8.834, 10.989], [8.263, 3.054, 18.176], [5.904, 3.438, 20.158], [11.328, 6.964, 15.586], [1.553, 3.415, 16.869], [10.0, 6.91, 18.76]]}, "run_times": ["melt and quench of 2 cells with the learned potential PET-MAD, 64 runs (158 atoms): 3,193 to 6,081 s each on 4 vCPUs (AMD EPYC).", "r²SCAN relaxation, 125 runs (158 atoms): 126 to 1,366 s each on 16 vCPUs (AMD EPYC, Intel Xeon).", "HSE06 single point, 4 runs (158 atoms): 643 to 978 s each on 16 vCPUs (AMD EPYC, Intel Xeon)."]}